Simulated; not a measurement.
{"formula": "Sc12Ni6Au", "space_group": "Im-3", "property": "relaxed structure and formation energy", "method": {"name": "r²SCAN", "program": "dft", "known_error": "On alloys and other crystals with few anions or none in our tests, it missed measured formation enthalpies by 0.05 eV per atom and volumes by 1.5% on average. Its competing phases and elements may have used any of our builds. Put on one zero, their energies agreed within 0.13 meV per atom in nine of ten, but about one magnetic run in fifty ended in another state."}, "notes": ["A learned potential took the relaxation's first steps, and DFT finished it. No distortion of lower symmetry was looked for, except any that an order of spins or orbitals brings, so the crystal may be unstable against one.", "The values with spin–orbit coupling rest on a further run, with no atom moved and the spins started along c. All the others leave it out.", "The hull is built from a list of measured and predicted phases of these elements, in the same method. Most of those were relaxed by a learned potential and then loosely by DFT, which in a few left the potential's cell as it was.", "In our tests the cohesive energies of 22 transition metals missed by 0.4 eV per atom on average, and a compound carries its elements' errors in proportion.", "The states at the Fermi level are averaged over about 0.1 eV.", "The formation energy is relative to hcp Sc (ferromagnetic in r²SCAN, unlike the real metal; the moments lower that metal by about 40 meV per Sc atom), ferromagnetic fcc Ni and fcc Au.", "Our list of phases has no other structure of this formula, so none was compared."], "caution": "Some of these results are doubtful; see the notes after them.", "values": {"formation_energy_eV_per_atom": -0.386, "energy_above_hull_meV_per_atom": 38, "cohesive_energy_eV_per_atom": 4.58, "band_gap_eV": 0.0, "states_at_fermi_level_per_eV_per_atom": 0.92, "unenhanced_sommerfeld_coefficient_mJ_per_K2_per_mol_of_atoms": 2.17, "density_g_per_cm3": 5.07, "volume_Å3_per_atom": 18.75, "magnetic_order": "ferromagnetic", "kind_of_order_is_decided_in_this_method": false, "net_moment_μB_per_formula_unit": 2.92, "formation_energy_with_spin_orbit_eV_per_atom": -0.393, "band_gap_with_spin_orbit_eV": 0.0, "states_at_fermi_level_with_spin_orbit_per_eV_per_atom": 0.92, "dimensions_of_bonding": 3, "is_polar": false, "nearest_neighbours_Å": {"Ni–Ni": 2.34, "Sc–Ni": 2.46, "Sc–Au": 3.11}, "neighbours": {"Sc": "4 Ni (1 at 2.46, 2 at 2.74 and 1 at 3.16 Å), 1 Au at 3.11 Å and 9 Sc (4 at 3.26, 1 at 3.32 and 4 at 3.36 Å)", "Ni": "1 Ni at 2.34 Å and 8 Sc (2 at 2.46, 4 at 2.74 and 2 at 3.16 Å)", "Au": "12 Sc at 3.11 Å [icosahedron]"}, "lowest_mixture_of_other_formulas": [{"formula": "Sc2Ni", "space_group": "Pnma", "share_of_atoms": 0.632, "formation_energy_eV_per_atom": -0.337, "structure_is_by_analogy": true}, {"formula": "ScNi", "space_group": "Pm-3m", "share_of_atoms": 0.21, "formation_energy_eV_per_atom": -0.466, "structure_is_from": "the Materials Project"}, {"formula": "Sc2Au", "space_group": "Pnma", "share_of_atoms": 0.158, "formation_energy_eV_per_atom": -0.715, "structure_is_from": "the Materials Project"}], "energy_above_that_mixture_meV_per_atom": 38}, "structure": {"cell": {"a": 8.932}, "sites": [["Sc", "24g", 0, 0.186, 0.2943], ["Ni", "12e", 0.1307, 0, 0.5], ["Au", "2a", 0, 0, 0]], "relaxed_in": "r²SCAN", "before_relaxation": {"source": "a calculated one from the Alexandria database", "space_group": "Im-3", "cell": {"a": 8.979}, "sites": [["Sc", "24g", 0, 0.1851, 0.2943], ["Ni", "12e", 0.1326, 0, 0.5], ["Au", "2a", 0, 0, 0]]}}, "notes_on_the_results": {"notes": ["The magnetic order is undecided, since a rougher run with opposed spins, which are slight within the atomic spheres, ended near or below parallel spins and wasn't followed up. DFT often gives a metal weak moments that the real one lacks, so this one's may not be real."]}, "run_times": {"relaxation_and_ground_state": ["The learned potential PET-OMat, first guess at the structure, which DFT may not use (19 atoms): 13 s on 4 vCPUs (Intel Xeon).", "r²SCAN single point, 6 runs (19 atoms): from 16 s (5×5×5 k-mesh, light settings) to 41 s (256 k-points) on 4 vCPUs (Intel Xeon), summing to 3.1 min.", "r²SCAN single point, 6 runs (spin-polarised): from 27 s (38 atoms, 54 k-points, light settings) to 4.2 min (19 atoms, 5×5×5 k-mesh, light settings) on 16 vCPUs, summing to 7.6 min.", "r²SCAN relaxation (19 atoms, 5×5×5 k-mesh, spin-polarised, 4 steps): 22 s on 16 vCPUs (Intel Xeon).", "r²SCAN single point with band energies (19 atoms, 256 k-points, bands at 59 k-points, spin-polarised): 42 s on 16 vCPUs (Intel Xeon).", "r²SCAN single point with density of states (19 atoms, 4×4×4 k-mesh, 8×8×8 k-mesh for the density of states, spin-polarised): 27 s on 16 vCPUs (Intel Xeon).", "r²SCAN+SOC single point with density of states (19 atoms, 4×4×4 k-mesh, 8×8×8 k-mesh for the density of states): 3.3 min on 16 vCPUs (Intel Xeon).", "Together these used 3.5 vCPU-hours."]}}